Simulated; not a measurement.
{"formula": "KLiCrO4", "space_group": "Pna2_1", "property": "electric field gradients and quadrupole couplings", "method": {"name": "r²SCAN", "program": "dft", "known_error": "In our tests on 74 crystals, 83 quadrupole couplings of various elements lay typically 10% from the measured ones, and within 25% four times in five, though small ones can be far off."}, "notes": ["The gradients are for atoms at rest. Vzz is the tensor's principal value of largest size. A coupling is the size of eQVzz/h, for the isotope's tabulated quadrupole moment Q (Stone, IAEA, INDC(NDS)-0833, 2021). A site's number counts its element's sites in the structure's order.", "The remaining notes are on the crystal's structure and ground state.", "In a chromate or an alkali metal's vanadate, the gap in r²SCAN can be too wide, as four were by 15 to 23% in our tests."], "caution": "Some of these results are doubtful; see the notes after them.", "structure": {"cell": {"a": 8.316, "b": 19.302, "c": 5.159}, "sites": [["K", "4a", 0.0213, 0.2356, 0], ["K", "4a", 0.1777, 0.5504, 0.5276], ["Li", "4a", 0.0029, 0.0566, 0.5439], ["Li", "4a", 0.193, 0.3444, 0.5428], ["Cr", "4a", 0.2026, 0.6768, 0.0438], ["Cr", "4a", 0.2171, 0.927, 0.5384], ["O", "4a", 0.0284, 0.6494, 0.1524], ["O", "4a", 0.0535, 0.9612, 0.6726], ["O", "4a", 0.1343, 0.4796, 0.0847], ["O", "4a", 0.1539, 0.1253, 0.6508], ["O", "4a", 0.1914, 0.9185, 0.2215], ["O", "4a", 0.2033, 0.6781, 0.7285], ["O", "4a", 0.2333, 0.7556, 0.1544], ["O", "4a", 0.2446, 0.352, 0.1712]], "relaxed_in": "r²SCAN", "starting_structure": "a measured one from the Crystallography Open Database"}, "values": {"sites": {"K1": {"Vzz_1e21_V_per_m2": -2.06, "asymmetry": 0.3, "isotope": "39K", "quadrupole_coupling_size_MHz": 3.01, "highest_NQR_line_MHz": 1.53}, "K2": {"Vzz_1e21_V_per_m2": -1.23, "asymmetry": 0.7, "isotope": "39K", "quadrupole_coupling_size_MHz": 1.8, "highest_NQR_line_MHz": 0.968}, "Li1": {"Vzz_1e21_V_per_m2": -0.084, "asymmetry": 0.13, "Vzz_axis": "at 18° to its shortest bond (to O)", "isotope": "7Li", "quadrupole_coupling_size_MHz": 0.081, "highest_NQR_line_MHz": 0.041}, "Li2": {"Vzz_1e21_V_per_m2": 0.046, "asymmetry": 0.82, "Vzz_axis": "at 70° to its shortest bond (to O)", "isotope": "7Li", "quadrupole_coupling_size_MHz": 0.045, "highest_NQR_line_MHz": 0.025}, "Cr1": {"Vzz_1e21_V_per_m2": 0.37, "asymmetry": 0.86, "isotope": "53Cr", "quadrupole_coupling_size_MHz": 1.34, "highest_NQR_line_MHz": 0.745}, "Cr2": {"Vzz_1e21_V_per_m2": -0.95, "asymmetry": 0.45, "isotope": "53Cr", "quadrupole_coupling_size_MHz": 3.44, "highest_NQR_line_MHz": 1.78}, "O1": {"Vzz_1e21_V_per_m2": 3.33, "asymmetry": 0.26, "isotope": "17O", "quadrupole_coupling_size_MHz": 2.06, "highest_NQR_line_MHz": 0.61}, "O2": {"Vzz_1e21_V_per_m2": 3.91, "asymmetry": 0.35, "isotope": "17O", "quadrupole_coupling_size_MHz": 2.42, "highest_NQR_line_MHz": 0.709}, "O3": {"Vzz_1e21_V_per_m2": 2.88, "asymmetry": 0.15, "isotope": "17O", "quadrupole_coupling_size_MHz": 1.79, "highest_NQR_line_MHz": 0.533}, "O4": {"Vzz_1e21_V_per_m2": 3.44, "asymmetry": 0.3, "isotope": "17O", "quadrupole_coupling_size_MHz": 2.13, "highest_NQR_line_MHz": 0.627}, "O5": {"Vzz_1e21_V_per_m2": 4.11, "asymmetry": 0.19, "isotope": "17O", "quadrupole_coupling_size_MHz": 2.54, "highest_NQR_line_MHz": 0.758}, "O6": {"Vzz_1e21_V_per_m2": 2.77, "asymmetry": 0.05, "isotope": "17O", "quadrupole_coupling_size_MHz": 1.71, "highest_NQR_line_MHz": 0.513}, "O7": {"Vzz_1e21_V_per_m2": 3.56, "asymmetry": 0.31, "isotope": "17O", "quadrupole_coupling_size_MHz": 2.21, "highest_NQR_line_MHz": 0.65}, "O8": {"Vzz_1e21_V_per_m2": 3.18, "asymmetry": 0.42, "isotope": "17O", "quadrupole_coupling_size_MHz": 1.97, "highest_NQR_line_MHz": 0.572}}}, "ground_state": {"method": "r²SCAN", "program": "dft", "energy_above_hull_meV_per_atom": 0, "magnetic_order": "none"}, "notes_on_the_results": {"notes": ["Where the asymmetry is near 1, Vzz's sign and axis say little."]}, "run_times": {"this_property": ["r²SCAN single point with electric field gradients (56 atoms, 48 k-points): 54 s on 16 vCPUs (AMD EPYC)."]}}